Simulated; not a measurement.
{"material": "amorphous Ge₁₉Se₇₃S₈", "family": "infrared chalcogenide glasses", "design": {"base": "Se", "second": "Ge", "second_percent": 19, "third": "S", "third_percent": 8, "fourth": null, "fourth_percent": 0}, "nominal_atomic_percent": {"Ge": 19.0, "S": 8.0, "Se": 73.0}, "method": "A learned potential (a NEP) cooled 6 melts of about 100 atoms (starting temperature 1200 K) at 0.7 K/ps, under 0.3 GPa, and another, PET-MAD, annealed them. r²SCAN+rVV10 then relaxed each glass's atoms and volume at 0 K. The melts were cooled under a load, which was chosen to bring six trial glasses near their measured densities. So fast a quench leaves more disorder than a real glass has, and the composition may really crystallise or unmix. VASP then calculated the cells in r²SCAN+rVV10 at one k-point, without spin. A cell counts as relaxed if no force is over 0.15 eV/Å. A learned potential proposes how the ions follow a strain or a field, and directions in which it slides are pinned. That can leave one cell's modulus a fifth too high. The moduli are Voigt's averages, an upper bound. Neighbours are counted within 0.4 Å of the sum of their covalent radii but not across four-membered rings, and their means are over the atoms. The mean bond length averages each kind of bond's median. The formation energy is from the elements' crystals and molecules, whose runs had their own cutoff and k-meshes, with no correction. The electrons' responses are plain r²SCAN's. The spectrum is of independent electrons on a finer mesh, with the empty bands raised by HSE06's shift. Tauc's line is fitted where α is 100,000 to 400,000 per cm. The index is at 1550 nm, from that spectrum alone. The index leaves out the defects' absorption, below the Tauc gap or under 0.25 eV in r²SCAN. A nearly gapless cell's index can be a fifth from the others'.", "check_against_measurements": {"summary": "Against measurements on chalcogenide films and glasses, this method's mean error, and its root-mean-square error in a change, were: density 3% low and 4% (32 cases, and 1 with no value); Young's modulus 14% low and 20% (32 cases); index 7% high and 11% (18 cases); dielectric constant κ 4% high and 24% (8 cases, and 2 with no value); Tauc gap 22% low and 29% (27 cases). Over amorphous materials of all sorts, they were 1% high and 2% for 50 bond lengths, and 1% high and 13% for 53 coordination numbers. Between like materials the Tauc gap did no better than predicting no change. There were too few cases to judge dielectric constant κ. No formation energy or thermal conductivity was compared.", "properties": {"density": {"bar": "met", "least_change_taken_as_resolved": "10%"}, "Young's modulus": {"bar": "missed, with an error in a change of 20%, against a bar of 13% and 44% for predicting no change", "least_change_taken_as_resolved": "22%"}, "refractive index": {"bar": "missed, with an error in a change of 11%, against a bar of 3.5% and 22% for predicting no change", "least_change_taken_as_resolved": "13%"}, "mean bond length": {"bar": "missed, with an error in a change of 2.7% among films, against a bar of 2% and 22% for predicting no change", "least_change_taken_as_resolved": "4%"}, "mean coordination number": {"bar": "missed, with an error in a change of 13% (15% among films), against a bar of 10% and 69% for predicting no change", "least_change_taken_as_resolved": "17%"}}, "failed": {"Tauc gap, between like materials": "an error in a change of 29%, against a bar of 9% and 24% for predicting no change"}}, "remarks": ["Tauc's line is fitted to the cells' mean r²SCAN spectrum of independent electrons, raised by that much, where α is 100,000 to 400,000 cm⁻¹."], "density_g_per_cm3": {"mean": 4.01, "standard_error": 0.027, "cells": 6}, "youngs_modulus_gpa": {"mean": 12.768, "standard_error": 0.755, "cells": 6}, "refractive_index": {"mean": 2.458, "standard_error": 0.024, "cells": 4}, "static_dielectric_constant": {"mean": 8.149, "standard_error": 0.877, "cells": 4}, "tauc_gap_ev": {"mean": 1.697, "standard_error": 0.046, "cells": 4}, "mean_coordination": {"mean": 2.377, "standard_error": 0.003, "cells": 6}, "mean_bond_length_angstrom": {"mean": 2.353, "standard_error": 0.001, "cells": 6}, "formation_energy_ev_per_atom": {"mean": -0.089, "standard_error": 0.002, "cells": 6}, "reuss_lower_bound_on_youngs_modulus_gpa": 10.744, "neighbours": {"Ge": {"S": {"number": 0.596, "median_distance_angstrom": 2.242}, "Se": {"number": 3.404, "median_distance_angstrom": 2.382}}, "S": {"Ge": {"number": 1.417, "median_distance_angstrom": 2.242}, "Se": {"number": 0.583, "median_distance_angstrom": 2.206}}, "Se": {"Ge": {"number": 0.886, "median_distance_angstrom": 2.382}, "S": {"number": 0.064, "median_distance_angstrom": 2.206}, "Se": {"number": 1.046, "median_distance_angstrom": 2.354}}}, "spectrum": {"note": "Near and below the gap it includes the defect states that so fast a quench leaves.", "photon_energy_ev": [0.7, 1.2, 1.7, 2.2, 2.7, 3.2, 3.7, 4.2, 4.7], "epsilon_2": [0.053, 0.32, 0.197, 0.961, 3.172, 4.96, 6.098, 6.096, 5.583]}, "notes_on_the_results": {"remarks": ["HSE06's highest filled and lowest empty levels at Γ, which may be a defect's, lie 1.99, 2.03, 1.78, 0.53 eV apart in the cells. It puts the six levels on each side of the gap 0.62 eV further apart, on average, than r²SCAN does.", "The cells' own indices are 2.434, 2.413, 2.462, 2.521, and those cells' mean density is 4.023 g/cm³."]}, "run_times": ["melt and quench on a learned NEP in LAMMPS, and an anneal on PET-MAD-S 1.6, 6 runs (100 atoms): 1,259 to 1,589 s each on 4 vCPUs (AMD EPYC).", "r²SCAN+rVV10 relaxation in VASP, 6 runs (100 atoms): 489 to 1,781 s each on 16 vCPUs (AMD EPYC, Intel Xeon).", "r²SCAN response to a field in VASP, 4 runs (100 atoms): 2,040 to 5,217 s each on 16 vCPUs (AMD EPYC).", "r²SCAN+rVV10 force constants in VASP, 4 runs (100 atoms): 863 to 1,242 s each on 16 vCPUs (AMD EPYC, Intel Xeon).", "r²SCAN+rVV10 elastic constants in VASP, 6 runs (100 atoms): 1,107 to 1,756 s each on 16 vCPUs (AMD EPYC, Intel Xeon).", "HSE06 levels in VASP, 4 runs (100 atoms): 156 to 279 s each on 16 vCPUs (AMD EPYC).", "r²SCAN optical spectrum in VASP, 4 runs (100 atoms): 756 to 1,008 s each on 16 vCPUs (AMD EPYC)."]}